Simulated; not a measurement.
{"material": "amorphous Zr₆₇W₂₈Si₅", "nominal_atomic_percent": {"Si": 5.0, "W": 28.0, "Zr": 67.0}, "how_its_cells_were_made": "The learned potential PET-MAD-S 1.6 cooled 6 melts of about 100 atoms (starting temperature 2600 to 3000 K) at 29 to 33 K/ps, with its pressure corrected to DFT's, to 45% of their starting temperature, and then to 300 K in a few ps. VASP, in r²SCAN at one k-point, without spin, then relaxed each glass's atoms and volume at 0 K. So fast a quench leaves more disorder than a real glass has, and the composition may really crystallise or unmix.", "cells": 5, "density": {"method": "The volume that VASP's r²SCAN gave after the learned potential's quench.", "known_error": "Against 31 measured amorphous metals it was 3% high on average, and its root-mean-square error in a change was 9%.", "g_per_cm3": 9.12}, "resistivity": {"method": "Calculated by the Kubo–Greenwood formula, in r²SCAN without spin, by our plane-wave PAW DFT code, at 500 eV on a shifted 3×3×3 mesh. The formula's delta function is broadened to a half-width of 0.1 eV at 1/e of its height. The cells' conductivities are averaged over the axes and then over the cells. The structure is VASP's relaxed one, with no thermal motion, so the temperature enters only by the Fermi function. Spin–orbit coupling, localisation beyond the cell, and a real sample's impurities, voids and surfaces are left out.", "known_error": "It narrowly missed our bar on 93 measured amorphous metals with under 40% of Mn, Fe and Co. It was about 10% low on average, and the root-mean-square error of the logarithm was 26% (32% among films), against 53% for one constant. By a split made afterwards, the 71 that are based on transition metals give 21% against 28%, with 83% of clearly different pairs in the right order, where our bar is 85%. All ten that measure over 300 µΩ cm came out at 0.4 to 0.7 of that. Only one of the 93 held nitrogen, and none was a boride or phosphide of an early transition metal.", "numerical_tests": "In tests on other cells, a 4×4×4 mesh moved seven resistivities by −2 to +7%. In PBEsol, 200 atoms moved three glasses' by about 1%, and raised a better conductor's by 19%. Our own sum on VASP's matrix elements agreed within 3% in three cells, in r²SCAN and PBEsol.", "cautions": ["Some of these results are doubtful; see the notes after them."], "at_300_k_microohm_cm": 153.0, "its_standard_error_over_the_cells": 2.0, "by_cell_microohm_cm": {"1": 146.0, "2": 158.0, "3": 151.0, "4": 152.0, "5": 159.0}, "at_other_broadenings_microohm_cm": {"0.05 eV": 158.0, "0.2 eV": 148.0, "0.4 eV": 142.0}, "notes_on_the_results": {"cautions": ["In cell 4, the program found no broadening at which the conductivity is level at 300 K.", "Among the checked alloys that were calculated at 100 to 200 µΩ cm, one constant did as well as this method (22%), so a small difference from another such alloy may not be real."]}}, "thermal_conductivity": {"method": "The electrons' part is from the same Kubo–Greenwood sums, in r²SCAN without spin, by our plane-wave PAW DFT code. The vibrations' part is by the harmonic theory of Allen and Feldman, in r²SCAN without spin, by our plane-wave PAW DFT code. That relaxed the atoms of cells 1 and 2 again, and found the force constants by perturbation theory, at 500 eV and Γ with the levels smeared by 0.2 eV. They were interpolated to 4×4×4 wavevectors, and the theory's delta function was given a standard deviation of 0.45 meV. The structure is frozen at every temperature. Anharmonicity and the long free paths of sound waves are left out.", "known_error": "It failed our check on 17 totals from laboratories, with a root-mean-square error of the logarithm of 44%, against 42% for a guess from one resistivity for all. Without one paper's three Fe–Sn films, whose values are indirect, those are 27 and 39%. By a split made afterwards, the seven non-magnetic ones, all bulk glasses of Zr or Pd, give 9 and 15%, but are too few to judge by. The electrons' part has the resistivity's error. In five non-magnetic glasses the vibrations' part was 0.4 to 0.8 of what the measured total leaves after the Wiedemann–Franz law. Only room temperature was compared.", "total_at_300_k_w_per_m_k": 5.34, "electrons_part_at_300_k_w_per_m_k": 4.83, "their_lorenz_number_v2_per_k2": 2.46e-08, "vibrations_part_at_300_k_w_per_m_k": 0.52, "total_by_temperature_w_per_m_k": {"100 K": 2.03, "150 K": 2.87, "200 K": 3.69, "250 K": 4.52, "300 K": 5.34, "400 K": 7.01, "500 K": 8.7, "600 K": 10.4}}, "thermopower": {"method": "The same Kubo–Greenwood sums, in r²SCAN without spin, by our plane-wave PAW DFT code.", "known_error": "It isn't converged in the mesh or the broadening, and halving or doubling that flipped its sign in about a third of 270 alloys. In three papers' nine glasses, eight of them based on Ca or Ga, its sign was right, and its root-mean-square error was 4 µV/K, against 6 for guessing zero. It didn't follow their changes with composition.", "at_300_k_microvolt_per_k": 2.6, "its_standard_error_over_the_cells": 0.9, "at_other_broadenings_microvolt_per_k": {"0.05 eV": 3.6, "0.2 eV": 2.1}}, "density_of_states": {"method": "Our sums over the same levels, in r²SCAN without spin, by our plane-wave PAW DFT code, each broadened by exp(−x²/s²) with s = 0.15 eV, and counting both spins.", "known_error": "It wasn't checked against measurements. A measured Sommerfeld coefficient is larger than the bare one, by the electrons' coupling to vibrations and spins.", "at_the_fermi_level_per_ev_and_atom": 0.96, "bare_sommerfeld_coefficient_mj_per_k2_and_mole_of_atoms": 2.3, "by_depth_below_the_fermi_level_per_ev_and_atom": {"0.5 eV": 1.15, "1 eV": 1.23, "1.5 eV": 1.22, "2 eV": 1.08, "2.5 eV": 0.95, "3 eV": 0.91, "3.5 eV": 0.73, "4 eV": 0.45, "4.5 eV": 0.27, "5 eV": 0.19, "5.5 eV": 0.13, "6 eV": 0.09, "6.5 eV": 0.04, "7 eV": 0.0, "7.5 eV": 0.0, "8 eV": 0.03}}, "thermodynamics": {"method": "Our harmonic sums over the modes of cells 1 and 2, in r²SCAN without spin, by our plane-wave PAW DFT code, at constant volume and with no part for electrons or spins.", "known_error": "They weren't checked against measurements. They leave out anharmonicity, expansion, the glass transition and the configurational entropy.", "heat_capacity_j_per_g_k": {"100 K": 0.157, "150 K": 0.186, "200 K": 0.199, "250 K": 0.205, "300 K": 0.209, "400 K": 0.213, "500 K": 0.215, "600 K": 0.216}, "vibrational_entropy_at_300_k_j_per_k_and_mole_of_atoms": 38.6, "zero_point_energy_mev_per_atom": 25.9}, "notes_on_the_results": {"remarks": ["One melt gave no relaxation. The relaxation stalled."]}, "run_times": ["r²SCAN ground state and Kubo–Greenwood sums in our DFT code, 5 runs (100 atoms): 344 to 408 s each on 16 vCPUs (AMD EPYC).", "r²SCAN relaxation, perturbation theory and Allen–Feldman sums in our DFT code, 2 runs (100 atoms): 3,534 to 3,900 s each on 16 vCPUs (AMD EPYC)."]}